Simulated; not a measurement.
{"formula": "KBiMgS3", "space_group": "P2_1/m", "property": "refractive index and optical absorption", "method": {"name": "r²SCAN with spin–orbit coupling, by independent particles, with the shift that would give HSE06's gap without the coupling, and without excitons, local fields or phonons", "program": "dft", "known_error": "In our tests it missed 15 measured gaps of compounds of Tl, Pb or Bi by 0.4 eV on average, mostly too low, and eight refractive indices were 4% too high."}, "notes": ["Each transition is smeared by 0.1 eV, which limits how well an onset is placed.", "The remaining notes are on the crystal's structure and ground state.", "Without spin–orbit coupling, the gap in r²SCAN+rVV10 of a compound of Pb, Bi or Po can be far wider than the real one, as it is in PbTe and Bi₂Te₃.", "With spin–orbit coupling a gap in r²SCAN+rVV10 is usually too narrow, so it needn't be nearer the real one than the gap without."], "values": {"refractive_index_at_long_wavelengths": 2.42, "electronic_permittivity": 5.86, "refractive_index_at_589_nm": 2.77, "refractive_index_at_589_nm_by_polarisation": {"at 15° from c": 2.4, "at 27° from a": 2.85, "along b": 3.03}, "birefringence_at_long_wavelengths": 0.332, "birefringence_at_589_nm": 0.625, "abbe_number": null, "onset_of_direct_absorption_at_1_per_μm_eV": 2.31, "onset_above_band_gap_eV": 0.16, "onset_of_direct_absorption_at_10_per_μm_eV": 2.48, "direct_absorption_at_589_nm_per_μm": 0, "efficiency_of_an_ideal_solar_cell_0.5_μm_thick_by_direct_absorption_percent": 14.8}, "structure": {"cell": {"a": 8.945, "b": 4.102, "c": 9.373, "beta": 101.71}, "sites": [["K", "2e", 0.1758, 0.25, 0.2143], ["Bi", "2e", 0.6532, 0.25, 0.1381], ["Mg", "2e", 0.0956, 0.25, 0.6014], ["S", "2e", 0.1341, 0.25, 0.8651], ["S", "2e", 0.574, 0.25, 0.857], ["S", "2e", 0.8177, 0.25, 0.4959]], "relaxed_in": "r²SCAN+rVV10", "starting_structure": "a calculated one from the Alexandria database"}, "ground_state": {"method": "r²SCAN+rVV10", "program": "dft", "energy_above_hull_meV_per_atom": 82, "magnetic_order": "none"}, "notes_on_the_results": {"notes": ["Every transition is moved up by 0.39 eV, which without the coupling would make the least direct gap 2.97 eV, as in HSE06. The coupling narrows r²SCAN's least direct gap by 0.66 eV, to 1.92 eV, which the shift makes 2.31 eV. It narrows r²SCAN's band gap by 0.62 eV, and the same change turns the 2.77 eV in HSE06 into 2.15 eV.", "Some polarisation reaches 1 per μm at 2.31 eV, and at 2.44 eV all of them do, a spread of 0.13 eV. The first polarisation lies nearly perpendicular to the bc plane and the last at 6° from c, 88° apart.", "Up to 9 eV, the mean ε₂, smoothed by 0.1 eV, has peaks of 7.6 at 4.5 eV, 6.6 at 5.0 eV and 5.0 at 8.1 eV.", "The mean index rises by 0.3813 from 656 to 486 nm, for an Abbe number of 4.6, which doesn't count, since the crystal absorbs at or near those wavelengths.", "Sunlight (AM1.5G) offers 11.5 mA/cm² above the band gap of 2.15 eV, of which a film 500 nm thick on a mirror, with no reflection at its front, absorbs 8.7 by direct transitions. With only the radiative loss of a perfect absorber with that gap, a film's efficiency would be 14.8%.", "Without the coupling, by the same functional and shift, absorption would reach 1 per μm at 2.98 eV, which is 0.21 eV above its band gap of 2.77 eV; the spread between polarisations would be 0.35 eV; the index at 589 nm would be 2.54; the Abbe number would be 8.9; a film's efficiency would be 4.3%."]}, "run_times": {"this_property": ["r²SCAN single point, 2 runs (12 atoms): 9 s (30 k-points) and 20 s (120 k-points) on 4 vCPUs (Intel Xeon).", "r²SCAN single point with band energies, 2 runs (12 atoms, 30 k-points): 8 s (bands at 86 k-points) and 8 s (bands at 61 k-points) on 16 vCPUs (Intel Xeon).", "r²SCAN single point with band energies (12 atoms, 30 k-points, bands at 26 k-points): 14 s on 4 vCPUs (Intel Xeon).", "HSE06 single point with band energies (12 atoms, 30 k-points, bands at 8 k-points): 24 s on 16 vCPUs (Intel Xeon).", "r²SCAN+SOC single point with band energies (12 atoms, 30 k-points, with a search for the band edges over many further k-points): 31 s on 16 vCPUs (Intel Xeon).", "r²SCAN+SOC single point with independent-particle optics (12 atoms, 48 k-points, 1,296-point k-mesh for the optics, 226 bands): 6.0 min on 16 vCPUs (AMD EPYC).", "r²SCAN single point with independent-particle optics (12 atoms, 48 k-points, 1,296-point k-mesh for the optics, 113 bands): 91 s on 16 vCPUs (Intel Xeon).", "r²SCAN single point with independent-particle optics (12 atoms, 48 k-points, 113 bands, k·p interpolation between the k-points): 73 s on 4 vCPUs (Intel Xeon).", "Together these used 2.4 vCPU-hours."]}}